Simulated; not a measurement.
{"formula": "Ca2RhTaO6", "space_group": "P2_1/c", "property": "band gap", "method": {"name": "HSE06, without phonons or spin–orbit coupling, but for the values that name the coupling", "program": "dft"}, "notes": ["If this gap lies between the filled and the empty d levels of Rh, excitations within that shell can absorb light far below it.", "The change that spin–orbit coupling makes to the gap is from HSE06 made self-consistent with it.", "Coordinates of k are in the reciprocal axes of the conventional cell."], "structure": {"cell": {"a": 5.423, "b": 5.577, "c": 9.406, "beta": 124.59}, "sites": [["Ca", "4e", 0.2341, 0.0529, 0.7475], ["Rh", "2a", 0, 0, 0], ["Ta", "2d", 0.5, 0, 0.5], ["O", "4e", 0.1602, 0.1994, 0.4549], ["O", "4e", 0.2525, 0.7098, 0.45], ["O", "4e", 0.3466, 0.0283, 0.2535]], "relaxed_in": "r²SCAN", "starting_structure": "a calculated one from the Alexandria database"}, "values": {"band_gap_eV": 2.97, "gap_type": "indirect, but nearly direct", "valence_top_at": "zone-boundary point k = (0.5, 0.5, −0.5)", "conduction_bottom_at": "Γ", "least_direct_gap_eV": 2.98, "least_direct_gap_at": "Γ", "band_gap_with_spin_orbit_eV": 2.93, "gap_type_with_spin_orbit": "indirect", "least_direct_gap_with_spin_orbit_eV": 2.98}, "ground_state": {"method": "r²SCAN", "program": "dft", "energy_above_hull_meV_per_atom": 2, "band_gap_eV": 1.57, "band_gap_with_spin_orbit_eV": 1.53, "magnetic_order": "none"}, "notes_on_the_results": {"on_the_method": {"known_error": "In our tests on 13 compounds of Ru, Rh or Os without moments, to which it gave under 2.3 eV, HSE06's gap was always wider than the measured one, by 0.35 eV on average."}}, "run_times": {"this_property": ["HSE06 single point with band energies, 2 runs (20 atoms): 23 s (18 k-points, bands at 1 k-point) and 41 s (40 k-points, bands at 7 k-points) on 16 vCPUs (AMD EPYC).", "HSE06+SOC single point with band energies (20 atoms, 18 k-points, bands at 1 k-point): 2.1 min on 16 vCPUs (AMD EPYC).", "Together these used 50 vCPU-minutes."]}}